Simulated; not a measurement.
{"material": "amorphous Zr₉₂Hf₈ oxide", "family": "amorphous high-κ oxides", "design": {"base": "Zr", "second": "Hf", "second_percent": 8, "third": null, "third_percent": 0, "fourth": null, "fourth_percent": 0, "nitrogen": 0}, "nominal_atomic_percent": {"Hf": 2.67, "O": 66.67, "Zr": 30.67}, "method": "One cell of this glass, which learned potentials quenched from the melt and DFT then relaxed. One cell's values scatter about the glass's. Springs kept the hot anions from pairing. So fast a quench leaves more disorder than a real glass has, and the composition may really crystallise or unmix. VASP then calculated the cells in r²SCAN+rVV10 at one k-point, without spin. A cell counts as relaxed if no force is over 0.15 eV/Å. A learned potential proposes how the ions follow a strain or a field, and directions in which it slides are pinned. That can leave one cell's modulus a fifth too high. The moduli are Voigt's averages, an upper bound. Neighbours are counted within 1.32 times the cation's usual distance to its three nearest anions, and their means are over the cations. The mean bond length averages each kind of bond's median. The formation energy is from the elements' crystals and molecules, whose runs had their own cutoff and k-meshes, with no correction. The electrons' responses are plain r²SCAN's. The spectrum is of independent electrons on a finer mesh, with the empty bands raised by HSE06's shift. Tauc's line is fitted where α is 30,000 to 200,000 per cm, and no gap is given where it ends well below the cells' lowest transitions. The index is at 633 nm, from ε∞ in a finite field, with that spectrum's dispersion.", "check_against_measurements": {"summary": "Against measurements on dense films and bulk glasses of oxides and oxynitrides, this method's mean error, and its root-mean-square error in a change, were: density 1% low and 5% (45 cases); Young's modulus 18% low and 21% (29 cases); index 1% high and 3% (34 cases); dielectric constant κ 3% low and 37% (76 cases); Tauc gap 13% low and 23% (31 cases, and 1 with no value). Over amorphous materials of all sorts, they were 1% high and 2% for 50 bond lengths, and 1% high and 13% for 53 coordination numbers. No formation energy or thermal conductivity was compared.", "properties": {"density": {"bar": "met", "least_change_taken_as_resolved": "12%"}, "Young's modulus": {"bar": "missed, with an error in a change of 21% (23% among films), against a bar of 11% and 64% for predicting no change", "least_change_taken_as_resolved": "26%"}, "refractive index": {"bar": "missed, with an error in a change of 4.1% among films, against a bar of 3.5% and 19% for predicting no change", "least_change_taken_as_resolved": "7%"}, "dielectric constant κ": {"bar": "missed, with an error in a change of 37% (45% among films), against a bar of 15% and 90% for predicting no change", "least_change_taken_as_resolved": "57%"}, "Tauc gap": {"bar": "missed, with an error in a change of 23%, against a bar of 9% and 39% for predicting no change", "least_change_taken_as_resolved": "26%"}, "mean bond length": {"bar": "missed, with an error in a change of 2.7% among films, against a bar of 2% and 22% for predicting no change", "least_change_taken_as_resolved": "4%"}, "mean coordination number": {"bar": "missed, with an error in a change of 13% (15% among films), against a bar of 10% and 69% for predicting no change", "least_change_taken_as_resolved": "17%"}}}, "known_limit": "In the comparison with measurements, five of nine films with much La or Zr had a calculated κ of 1.6 to 1.8 times the measured one, though two of LaLuO₃ had a third too little. So a rise in κ that comes from adding either may not be real.", "atoms_in_the_cell": {"Hf": 2, "O": 66, "Zr": 31}, "density_g_per_cm3": 5.459, "youngs_modulus_gpa": 118.135, "mean_coordination": 6.212, "mean_bond_length_angstrom": 2.11, "formation_energy_ev_per_atom": -3.642, "bulk_modulus_gpa": 99.292, "shear_modulus_gpa": 45.377, "failures": [], "structure_from_the_learned_potential": {"cubic_cell_side_angstrom": 10.892, "positions_angstrom": {"Hf": [[2.093, 2.599, 3.84], [4.229, 1.304, 6.053]], "O": [[7.638, 4.784, 10.805], [1.308, 3.477, 7.736], [3.309, 3.326, 2.405], [8.974, 5.164, 2.882], [10.687, 0.162, 8.384], [9.086, 10.358, 2.545], [8.218, 3.474, 5.164], [1.844, 5.858, 5.975], [5.992, 3.614, 2.81], [0.263, 2.598, 5.106], [3.627, 8.06, 7.334], [6.158, 0.785, 2.454], [9.579, 0.201, 0.039], [3.557, 1.064, 4.136], [6.938, 6.515, 1.792], [0.127, 6.126, 0.939], [2.086, 4.241, 0.019], [10.255, 5.173, 8.413], [3.822, 5.496, 8.493], [4.435, 9.012, 10.285], [0.834, 1.559, 10.843], [3.133, 3.138, 5.43], [4.308, 7.302, 4.668], [9.161, 8.72, 4.903], [4.051, 2.559, 7.828], [9.44, 7.715, 2.225], [0.982, 4.191, 3.118], [8.428, 2.293, 10.117], [6.525, 3.934, 8.474], [5.579, 1.066, 10.757], [0.935, 8.403, 6.349], [7.799, 5.957, 8.259], [6.76, 1.257, 8.183], [1.178, 8.99, 3.485], [9.64, 7.958, 7.782], [5.02, 4.954, 6.155], [2.045, 9.429, 9.135], [1.223, 0.944, 3.004], [5.518, 6.689, 9.797], [7.711, 9.725, 9.802], [5.958, 10.839, 5.338], [4.278, 9.028, 2.428], [5.05, 3.583, 0.058], [1.932, 6.692, 2.992], [10.033, 4.164, 10.731], [5.879, 2.474, 5.744], [3.156, 9.496, 5.086], [2.317, 6.92, 0.207], [9.964, 5.909, 5.215], [1.449, 6.699, 8.61], [4.362, 10.488, 7.201], [6.58, 8.598, 4.263], [10.877, 0.168, 5.599], [2.195, 0.886, 6.809], [10.643, 8.803, 0.083], [8.323, 10.523, 7.149], [6.33, 7.856, 7.278], [4.371, 5.943, 1.882], [8.478, 7.399, 10.57], [9.768, 2.366, 2.623], [3.708, 0.579, 1.526], [6.81, 9.233, 1.656], [8.41, 0.809, 4.625], [6.875, 6.109, 4.45], [1.824, 9.754, 1.128], [9.181, 2.347, 7.574]], "Zr": [[2.448, 5.103, 1.777], [5.758, 5.802, 7.792], [2.989, 4.362, 7.021], [7.148, 10.451, 3.564], [6.351, 4.173, 4.633], [0.896, 8.0, 1.651], [5.442, 2.394, 9.205], [3.387, 7.552, 9.401], [5.139, 10.166, 0.763], [0.413, 1.828, 7.066], [10.017, 4.051, 4.145], [8.587, 0.549, 9.033], [2.28, 7.581, 4.782], [2.764, 10.372, 3.033], [5.796, 5.449, 0.442], [10.246, 0.617, 3.69], [8.957, 5.899, 1.007], [2.418, 9.779, 7.209], [4.957, 2.25, 1.67], [0.826, 5.397, 10.054], [8.573, 4.125, 9.025], [10.029, 2.236, 0.59], [0.793, 10.465, 10.401], [7.864, 7.931, 8.7], [7.61, 1.612, 6.276], [0.161, 6.476, 7.075], [9.926, 9.551, 6.465], [5.163, 8.947, 5.953], [5.454, 7.436, 2.962], [8.709, 9.245, 0.76], [8.616, 7.009, 4.029]]}}, "structure_relaxed_by_dft": {"cubic_cell_side_angstrom": 10.886, "positions_angstrom": {"Hf": [[2.082, 2.603, 3.841], [4.221, 1.301, 6.038]], "O": [[7.64, 4.781, 10.793], [1.307, 3.481, 7.753], [3.299, 3.326, 2.406], [8.969, 5.177, 2.89], [10.685, 0.152, 8.379], [9.081, 10.37, 2.531], [8.199, 3.483, 5.167], [1.833, 5.86, 5.973], [5.983, 3.626, 2.781], [0.258, 2.588, 5.105], [3.611, 8.067, 7.317], [6.16, 0.788, 2.442], [9.583, 0.2, 0.041], [3.542, 1.075, 4.128], [6.945, 6.518, 1.792], [0.164, 6.086, 0.961], [2.104, 4.22, 0.014], [10.246, 5.169, 8.404], [3.842, 5.501, 8.497], [4.439, 8.998, 10.284], [0.831, 1.56, 10.846], [3.13, 3.151, 5.422], [4.305, 7.314, 4.674], [9.173, 8.76, 4.875], [4.049, 2.565, 7.803], [9.456, 7.71, 2.221], [0.975, 4.199, 3.128], [8.423, 2.289, 10.118], [6.535, 3.91, 8.43], [5.562, 1.057, 10.742], [0.917, 8.4, 6.355], [7.81, 5.943, 8.24], [6.757, 1.261, 8.188], [1.165, 8.99, 3.49], [9.591, 7.954, 7.784], [5.002, 4.953, 6.141], [2.05, 9.409, 9.126], [1.214, 0.952, 2.996], [5.584, 6.705, 9.768], [7.706, 9.72, 9.808], [5.938, 10.822, 5.313], [4.295, 9.039, 2.449], [5.054, 3.588, 0.04], [1.952, 6.698, 2.996], [10.033, 4.156, 10.728], [5.873, 2.465, 5.724], [3.139, 9.503, 5.089], [2.323, 6.907, 0.193], [9.936, 5.925, 5.225], [1.455, 6.674, 8.59], [4.359, 10.486, 7.196], [6.616, 8.569, 4.259], [0.007, 0.153, 5.616], [2.202, 0.899, 6.81], [10.649, 8.792, 0.079], [8.318, 10.558, 7.135], [6.326, 7.833, 7.254], [4.372, 5.947, 1.876], [8.489, 7.389, 10.582], [9.759, 2.367, 2.649], [3.702, 0.579, 1.525], [6.817, 9.226, 1.66], [8.407, 0.809, 4.63], [6.86, 6.096, 4.439], [1.835, 9.739, 1.128], [9.189, 2.361, 7.576]], "Zr": [[2.43, 5.095, 1.779], [5.771, 5.774, 7.78], [2.98, 4.372, 7.015], [7.148, 10.443, 3.559], [6.324, 4.168, 4.623], [0.894, 7.988, 1.655], [5.421, 2.391, 9.198], [3.38, 7.55, 9.388], [5.144, 10.156, 0.769], [0.41, 1.828, 7.072], [9.996, 4.046, 4.148], [8.572, 0.547, 9.037], [2.274, 7.577, 4.788], [2.754, 10.367, 3.033], [5.804, 5.451, 0.44], [10.247, 0.597, 3.715], [8.974, 5.88, 1.006], [2.405, 9.784, 7.195], [4.946, 2.249, 1.66], [0.835, 5.367, 10.036], [8.575, 4.114, 9.007], [10.015, 2.231, 0.613], [0.802, 10.458, 10.397], [7.806, 7.906, 8.737], [7.608, 1.625, 6.279], [0.132, 6.484, 7.073], [9.907, 9.543, 6.48], [5.158, 8.936, 5.957], [5.452, 7.418, 2.965], [8.718, 9.242, 0.77], [8.594, 7.033, 4.027]]}}, "run_times": ["melt and quench on the learned potential PET-MAD-S 1.6 (with VASP's single points, to correct its pressure), 6 runs (99 to 102 atoms): 4,751 to 11,082 s each on 4 vCPUs (AMD EPYC).", "r²SCAN+rVV10 relaxation in VASP, 6 runs (99 to 102 atoms): 320 to 916 s each on 16 vCPUs (AMD EPYC).", "r²SCAN response to a field in VASP, 4 runs (99 to 102 atoms): 1,054 to 2,153 s each on 16 vCPUs (AMD EPYC, Intel Xeon).", "r²SCAN+rVV10 force constants in VASP, 4 runs (99 to 102 atoms): 506 to 771 s each on 16 vCPUs (AMD EPYC).", "r²SCAN+rVV10 elastic constants in VASP, with no result: 1,333 s on 16 vCPUs (Intel Xeon).", "HSE06 levels in VASP, 4 runs (99 to 102 atoms): 267 to 360 s each on 16 vCPUs (AMD EPYC, Intel Xeon).", "r²SCAN optical spectrum in VASP, 4 runs (99 to 102 atoms): 689 to 973 s each on 16 vCPUs (AMD EPYC, Intel Xeon).", "r²SCAN+rVV10 elastic constants in VASP, 5 runs (99 to 102 atoms): 815 to 4,651 s each on 16 vCPUs (AMD EPYC)."]}